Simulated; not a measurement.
{"formula": "Hf2Mn", "space_group": "Fd-3m", "property": "orbital make-up of the electronic states", "method": {"name": "r²SCAN, with Löwdin's projections of the states", "program": "our DFT code", "known_error": "In our tests on 61 crystals, our DFT code and VASP agreed within 0.05 eV on a centre and 1 point on a share nine times in ten, but another choice of orbitals often changes a share by 10 to 60% of itself, and typically moves a centre by 0.1 eV, or by 0.3 for an early metal's d and 0.7 for a metal's p."}, "notes": ["Our DFT code projects the states on free atoms' orbitals, made orthogonal by Löwdin's method, and our own script averages over energy, so counts and shares are approximate.", "A shell's centre is the mean energy of the middle 80% of its filled states, over all its element's atoms, and its marks are the means around their 10% and 90% points. Its count includes its share of the bonds, so a formally empty shell has one too.", "Energies are from the Fermi level, and states are counted down to −12 eV, or −17 for Hf 5d. A shell may have gaps between its marks, so its centre is a mean and needn't be a level. Weight in a distant band can pull a mark far out, and the centre too.", "Densities of states are of both spins, and are converged to about 5%, except beside narrow peaks and in dips. Those at the Fermi level are averaged over about 0.1 eV, so beside a steep edge they take in its tail.", "The rest of the states lies in shells that aren't named, such as most elements' outer s, or in no orbital, as between the atoms. Most metals' empty p shells aren't projected on, so their neighbours' counts and shares take in part of that weight.", "These states are calculated without spin–orbit coupling, which would split Hf 5d.", "The remaining notes are on the crystal's structure and ground state.", "r²SCAN can give a metal moments that are too large, or that the real one lacks, and can choose the wrong order.", "r²SCAN's large moments on Mn made several metals' volumes over 5% too large in our tests."], "caution": "The crystal's structure or ground state is in some doubt; see the notes after the results.", "values": {"filled_shells": {"Hf 5d": {"electrons_per_atom": 3.1, "centre_eV": -1.75, "lower_mark_eV": -3.8, "upper_mark_eV": -0.4}, "Mn 3d": {"electrons_per_atom": 5.7, "centre_eV": -2.49, "lower_mark_eV": -3.6, "upper_mark_eV": -0.7}}, "states_at_the_fermi_level_per_eV_per_atom": 0.71, "mean_states_per_eV_per_atom_in_ranges_from_the_fermi_level": {"−1.5 to 0 eV": 1.12, "−0.3 to 0 eV": 0.88, "0 to 0.3 eV": 0.55, "0 to 1.5 eV": 1.02}, "shares_at_the_fermi_level_percent": {"Hf 5d": 53, "Mn 3d": 29, "the rest": 17}, "states_at_the_fermi_level_per_eV_per_atom_of_its_element": {"Hf 5d": 0.56, "Mn 3d": 0.62}}, "structure": {"origin_choice": 2, "cell": {"a": 12.25}, "sites": [["Hf", "16c", 0, 0, 0], ["Hf", "48f", 0.4363, 0.125, 0.125], ["Mn", "32e", 0.2113, 0.2113, 0.2113]], "relaxed_in": "r²SCAN", "starting_structure": "a calculated one from the Materials Project"}, "ground_state": {"method": "r²SCAN", "program": "our DFT code", "energy_above_hull_meV_per_atom": 37, "magnetic_order": "antiferromagnetic"}, "notes_on_the_results": {"notes": ["Within 1.5 eV of the Fermi level the density of states, per eV and atom and averaged over about 0.1 eV, is highest (1.52) at −1.20 eV. It stays above half of that from −1.43 to −0.12 eV. Within 1.5 eV of the Fermi level it is lowest (0.47) at +0.20 eV.", "The remaining notes are on the crystal's structure and ground state.", "Learned potentials relaxed some other structures of this formula and put them higher, and DFT didn't calculate them, so one may still be lower.", "In its magnetic order, a distortion strains the crystal by up to 0.4% and shifts atoms by up to 0.03 Å, which is averaged out in the structure that is given."]}, "run_times": {"this_property": ["Our DFT code, r²SCAN single point with density of states (24 atoms, 6×6×6 k-mesh, 11×11×11 k-mesh for the density of states, spin-polarised): 23 min on 16 vCPUs (AMD EPYC)."]}}